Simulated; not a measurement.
{"formula": "Cs2AgBr3", "space_group": "Pnma", "property": "orbital make-up of the electronic states", "method": {"name": "r²SCAN+rVV10, with Löwdin's projections of the states", "program": "our DFT code", "known_error": "In our tests on 61 crystals, our DFT code and VASP agreed within 0.05 eV on a centre and 1 point on a share nine times in ten, but another choice of orbitals often changes a share by 10 to 60% of itself, and typically moves a centre by 0.1 eV, or by 0.3 for an early metal's d and 0.7 for a metal's p."}, "notes": ["Our DFT code projects the states on free atoms' orbitals, made orthogonal by Löwdin's method, and our own script averages over energy, so counts and shares are approximate.", "A shell's centre is the mean energy of the middle 80% of its filled states, over all its element's atoms, and its marks are the means around their 10% and 90% points. Its count includes its share of the bonds, so a formally empty shell has one too.", "Energies are from the valence-band top, and states are counted down to −12 eV, or −17 for Cs 5p and Br 4p. A shell may have gaps between its marks, so its centre is a mean and needn't be a level. Weight in a distant band can pull a mark far out, and the centre too.", "The shares of the highest filled and the lowest empty state are means over any states that are degenerate with them. Those within 0.3 eV can differ, since a flatter band nearby can outweigh that state.", "The empty d shell of Cs isn't projected on, so the other atoms' shares take in part of that weight.", "These states are calculated without spin–orbit coupling, which would split Br 4p and Cs 5p.", "The remaining notes are on the crystal's structure and ground state.", "r²SCAN+rVV10 puts Cu's and Ag's filled d levels too high, so such a compound's gap is typically 1 to 2 eV too narrow, and can close."], "caution": "Some of these results are doubtful; see the notes after them.", "values": {"filled_shells": {"Cs 5p": {"electrons_per_atom": 6.0, "centre_eV": -6.99, "lower_mark_eV": -7.1, "upper_mark_eV": -6.8}, "Ag 4d": {"electrons_per_atom": 9.9, "centre_eV": -1.95, "lower_mark_eV": -3.0, "upper_mark_eV": -0.3}, "Br 4p": {"electrons_per_atom": 5.7, "centre_eV": -1.45, "lower_mark_eV": -2.9, "upper_mark_eV": -0.3}}, "shares_within_0.3_eV_of_the_valence_band_top_percent": {"Br 4p": 63, "Ag 4d": 35, "the rest": 2}, "shares_within_0.3_eV_of_the_conduction_band_bottom_percent": {"Br 4p": 9, "the rest": 91}, "shares_of_the_highest_filled_state_percent": {"Br 4p": 66, "Ag 4d": 32, "the rest": 2}, "shares_of_the_lowest_empty_state_percent": {"Br 4p": 7, "the rest": 93}}, "structure": {"cell": {"a": 13.649, "b": 4.683, "c": 14.282}, "sites": [["Cs", "4c", 0.0131, 0.25, 0.1751], ["Cs", "4c", 0.1754, 0.25, 0.518], ["Ag", "4c", 0.2555, 0.25, 0.8035], ["Br", "4c", 0.1343, 0.25, 0.9515], ["Br", "4c", 0.2766, 0.25, 0.2106], ["Br", "4c", 0.4434, 0.25, 0.8616]], "relaxed_in": "r²SCAN+rVV10", "starting_structure": "a calculated one from the Materials Project"}, "ground_state": {"method": "r²SCAN+rVV10", "program": "our DFT code", "energy_above_hull_meV_per_atom": 3, "magnetic_order": "none"}, "notes_on_the_results": {"notes": ["The highest energy at which Cs 5p holds most of the states is −6.80 eV, and the next band begins 3.50 eV above that.", "The rest of the states lies in shells that aren't named, such as most elements' outer s, or in no orbital, as between the atoms. At the conduction-band bottom it is so large that the named shells are a poor description. Most metals' empty p shells aren't projected on, so their neighbours' counts and shares take in part of that weight."]}, "run_times": {"this_property": ["Our DFT code, r²SCAN+rVV10 single point with density of states (24 atoms, 54 k-points, 192-point k-mesh for the density of states): 53 s on 16 vCPUs (AMD EPYC)."]}}